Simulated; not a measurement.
{"formula": "Ir2CrAl", "space_group": "I4/mmm", "property": "plasma frequency and Fermi velocity", "method": {"name": "r²SCAN", "program": "The DFT code and BoltzTraP2 26.3.1", "known_error": "In our tests on 28 metals, its plasma frequencies missed the measured ones by 13% in the median and were mostly too high, most of all in the magnets Fe and FeSn, at 1.7 and 2.6 times the measured."}, "notes": ["BoltzTraP2 interpolated the bands from 4015 irreducible k-points. The sums over the Fermi surface are at 300 K, without spin–orbit coupling, averaged over magnetic domains. The plasma frequency is Drude's, unscreened. All electrons are taken to have one mean free path λ, which isn't calculated. Correlations that make electrons heavier are left out.", "These are the figures of the magnetic order that is given, and can change much with that order.", "The remaining notes are on the crystal's structure and ground state.", "r²SCAN puts the magnetic metals Cr, Fe and Co too low in energy beside many of their compounds, so one that has been made can seem unstable, most of all where that element is among its competing phases.", "r²SCAN can give a metal moments that are too large, or that the real one lacks, and can choose the wrong order."], "structure": {"cell": {"a": 4.05, "c": 6.653}, "sites": [["Ir", "4d", 0, 0.5, 0.25], ["Cr", "2a", 0, 0, 0], ["Al", "2b", 0, 0, 0.5]], "relaxed_in": "r²SCAN", "starting_structure": "a calculated one from the Alexandria database"}, "values": {"plasma_frequency_eV": 3.0, "rms_fermi_velocity_1e5_m_per_s": 3.38, "resistivity_times_mean_free_path_1e-16_ohm_m2": 20.6, "lowest_plasma_frequency_eV": 1.8, "highest_plasma_frequency_eV": 4.52, "resistivity_times_mean_free_path_along_best_axis_1e-16_ohm_m2": 9.81, "resistivity_times_mean_free_path_along_worst_axis_1e-16_ohm_m2": 45.9}, "ground_state": {"method": "r²SCAN", "program": "dft", "energy_above_hull_meV_per_atom": 23, "magnetic_order": "antiferromagnetic"}, "notes_on_the_results": {"notes": ["The plasma frequency is 1.80 eV in the ab plane and 4.52 along c, with a root mean square of 3.00. On their own k-mesh, these sums have 0.41 states per eV and atom at the Fermi level.", "The resistivity times λ is 45.9 × 10⁻¹⁶ Ω m² in the ab plane and 9.81 along c, with a harmonic mean of 20.6."]}, "run_times": {"this_property": ["r²SCAN single point with band energies, 13 runs (8 atoms, 2,304 k-points, spin-polarised): from 32 s (bands at 669 k-points) to 1.9 min (bands at 671 k-points) on 16 vCPUs, summing to 12 min.", "BoltzTraP2, band interpolation and Boltzmann transport, 3 runs (8 atoms, 12 bands): from 7 s (199 irreducible k-points) to 10 s (1,342 irreducible k-points) on 4 vCPUs (Intel Xeon), summing to 24 s.", "BoltzTraP2, band interpolation and Boltzmann transport (8 atoms, 12 bands, 4,015 irreducible k-points): 46 s on 32 vCPUs (AMD EPYC).", "Together these used 3.7 vCPU-hours."]}}